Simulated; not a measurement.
{"material": "amorphous SiO₂/largely crystalline HfO₂ with an oxide layer of 75% Lu and 25% Ho", "family": "dipole layers between amorphous silica and largely crystalline hafnia", "design": {"dopant": "Ho", "codopant": "Lu", "share": 75}, "added_cations_1e14_per_cm2": {"Ho": 1.81, "Lu": 5.44}, "method": "Learned potentials made this structure. NEP89 quenched the two films, and PET-MAD relaxed them, and then, with every mass set to 25 u, melted the middle of the stack at 5000 K, held it at 3200 K for 4.5 ps, cooled it to 1400 K in 9 ps and then to 100 K, and relaxed it. r²SCAN in our DFT code at 500 eV (PAW, Γ point, dipole correction) then relaxed it for up to 12 steps, towards 0.12 eV/Å. Atoms tagged 0 stayed where the potentials put them, and those tagged 2 moved as one body. The undoped stacks' and crystalline oxides' values were calculated beforehand in our DFT code, with the same PAW files. A threshold shift is the vacuum step of a blank, which is the same stack with a layer of HfO₂, less this stack's. The learned potential is poor for open 4f shells, so it melted Y in place of Ho, and only the DFT relaxation tells the two apart. There Ho is trivalent, with its 4f electrons held in the core, so their levels are left out of the gap.", "check_against_measurements": "This method missed its check: for six elements, differences between mean shifts were 0.32 V off, where 0.25 was allowed and predicting no change gives 0.44. That supports a large change's direction, and not its size. The other quantities are unchecked. No measured shift was compared for Ho. No measured shift was compared for Lu.", "limits": "There is no silicon channel, gate metal or fixed charge, and the layer was put at the interface by hand. The potentials have no explicit long-range electrostatics. PET-MAD's energies favour large dipoles more than r²SCAN's do, so it probably exaggerates differences between layers. The slab's free faces can set its gap. The melt's height is fixed by an assumed volume for each oxide, which the added thickness mostly repeats.", "note": "This is one small glass. Its step scatters from glass to glass by 0.6 to 1.2 V, depending on the layer, so only the mean of many is a prediction. A state's shares are as our DFT code divides it among the atoms, and another division would give other shares.", "caution": "Some of these results are doubtful; see the notes after them.", "zero_of_the_shifts": "The blank only adds HfO₂ to HfO₂, which should shift nothing, yet its vacuum step lies 0.26 ± 0.05 V from that of the stack with no layer, for an unknown cause. So the zero of these shifts is unsure by about that much, and those from the blank were mostly more negative than the measured ones. This layer's mean shift is negative from the blank and positive from the stack with no layer, so the calculation doesn't show which way it moves a threshold.", "threshold_shift_of_all_cells_V": {"mean": -0.136, "standard_error": 0.077, "cells": 128, "mean_from_the_stack_with_no_layer": 0.129}, "r2SCAN": {"vacuum_step_hafnia_less_silica_eV": -2.357, "slab_gap_eV": 3.517, "highest_filled_state_shares": {"Si": 0.04, "O": 0.91, "Hf": 0.0, "Ho": 0.0, "Lu": 0.05}, "lowest_empty_state_shares": {"Si": 0.0, "O": 0.42, "Hf": 0.53, "Ho": 0.01, "Lu": 0.03}, "threshold_shift_V": 0.052, "largest_force_left_eV_per_angstrom": 0.094, "dopants": {"Ho": {"effective_coordination_number": 4.19, "oxygen_bond_angstrom": 2.261, "share_of_its_oxygens_on_Si": 0.8, "share_of_its_oxygens_on_Hf": 0.4}, "Lu": {"effective_coordination_number": 5.27, "oxygen_bond_angstrom": 2.214, "share_of_its_oxygens_on_Si": 0.57, "share_of_its_oxygens_on_Hf": 0.61}}, "Si_O_Si_bridges": 37, "oxygens_on_one_Si": 22, "O_O_bonds": 0}, "structure_from_the_learned_potentials": {"cell_angstrom": [10.5, 10.5, 29.0], "elements": "Si O Si Si Si O O Si O O Si O O O O O Si O Si O O O O Si O Si Si O O O O Si O O O Si Si Si O O O Si Si Si Si O Si O O O O O O Si O O Si O O O O O O O O O Si O O Si O O Hf Hf O O O O Hf O Hf O O O O O O O Hf O O O O Hf Hf O O O Hf Hf O O Hf Hf O O O Hf O O O O O O O Hf Hf O Hf O O O O O O O O Hf O Hf O Hf Hf O O Hf O Hf O Hf O Hf Hf O Ho O Lu O O O Lu O Lu O O Lu Ho O O O O Lu O Lu", "tags": "00010100000110000111010101100011010000111011011010101100001101001110101121222121112211121121222212212221221122112221221111221112121121122122111111111111111111111111", "positions_angstrom": [[4.517, 4.554, 6.146], [3.075, 4.313, 6.839], [4.161, 9.939, 6.163], [9.785, 4.597, 11.862], [8.043, 7.101, 6.229], [8.117, 8.306, 14.517], [4.951, 3.144, 5.489], [3.866, 0.668, 8.644], [1.1, 3.578, 8.506], [8.564, 9.489, 8.594], [5.426, 1.963, 6.506], [9.955, 0.537, 10.42], [2.658, 3.548, 13.101], [9.339, 2.092, 8.234], [1.422, 2.11, 6.399], [8.844, 5.83, 5.632], [1.598, 0.598, 6.979], [9.817, 9.306, 16.54], [9.629, 8.548, 15.098], [8.522, 8.855, 11.182], [9.036, 8.365, 6.291], [7.211, 0.459, 10.354], [6.899, 2.22, 7.072], [9.468, 6.04, 16.5], [2.257, 0.732, 8.458], [4.265, 6.005, 10.643], [8.613, 10.091, 10.153], [7.51, 6.721, 7.726], [4.508, 1.939, 7.86], [8.569, 0.456, 6.337], [1.84, 10.214, 11.277], [10.359, 0.585, 14.125], [5.689, 4.797, 7.253], [4.758, 9.058, 15.908], [2.621, 10.382, 5.944], [6.006, 6.187, 8.025], [9.541, 4.578, 6.348], [8.461, 1.982, 6.853], [5.169, 6.068, 12.015], [5.492, 5.997, 9.541], [6.004, 6.572, 14.352], [9.264, 9.726, 7.127], [5.784, 0.291, 11.12], [3.41, 9.167, 14.887], [1.624, 3.633, 6.953], [1.609, 2.392, 10.923], [0.829, 0.929, 11.255], [5.227, 0.574, 5.691], [0.909, 4.932, 11.66], [0.638, 4.596, 6.088], [6.254, 1.029, 14.806], [5.017, 7.252, 7.304], [0.317, 1.291, 12.777], [7.616, 1.864, 14.41], [9.304, 4.631, 7.981], [4.519, 5.859, 5.155], [5.155, 7.275, 5.678], [0.322, 10.137, 7.172], [9.882, 4.008, 13.434], [4.434, 0.339, 10.115], [6.736, 7.377, 5.294], [3.474, 10.402, 13.857], [4.384, 8.617, 5.256], [4.37, 9.854, 7.802], [8.786, 0.754, 14.439], [9.578, 3.727, 10.442], [2.138, 3.831, 11.526], [8.979, 3.137, 5.831], [1.889, 9.825, 18.634], [10.008, 3.449, 8.866], [5.34, 1.412, 12.153], [3.372, 4.59, 10.744], [3.73, 2.876, 22.325], [1.792, 6.562, 19.763], [8.973, 1.465, 21.84], [3.732, 1.503, 23.799], [1.983, 3.994, 22.023], [6.158, 1.876, 17.894], [0.231, 2.879, 22.32], [4.063, 2.337, 19.814], [5.751, 1.133, 19.804], [2.259, 7.102, 17.889], [5.478, 1.465, 21.839], [3.728, 6.763, 23.77], [7.912, 5.649, 16.103], [5.657, 9.271, 11.786], [7.413, 7.768, 20.046], [1.985, 9.25, 22.011], [5.414, 6.501, 19.69], [5.284, 4.024, 14.16], [7.23, 4.324, 23.844], [9.849, 0.395, 18.507], [3.727, 4.321, 23.845], [0.234, 8.133, 22.291], [5.478, 5.472, 23.409], [8.979, 3.99, 22.028], [8.961, 3.095, 18.273], [3.736, 9.559, 23.829], [8.983, 0.209, 23.417], [3.513, 5.626, 17.186], [5.478, 3.991, 22.033], [0.232, 4.324, 23.838], [7.233, 8.13, 22.295], [3.61, 2.599, 17.907], [0.23, 6.763, 23.763], [5.476, 6.718, 21.817], [2.311, 4.236, 17.908], [8.852, 6.257, 19.804], [5.488, 9.248, 22.014], [1.983, 6.723, 21.813], [0.125, 7.748, 20.152], [0.136, 2.644, 20.208], [7.228, 1.505, 23.801], [0.235, 9.561, 23.829], [0.232, 1.504, 23.79], [8.885, 1.65, 19.758], [3.734, 8.131, 22.293], [7.228, 6.764, 23.772], [5.695, 0.356, 16.619], [3.776, 8.042, 20.031], [7.098, 5.331, 19.243], [9.162, 6.92, 17.886], [8.974, 6.72, 21.814], [7.237, 9.56, 23.834], [7.14, 2.637, 20.245], [4.876, 4.16, 17.349], [1.576, 1.959, 17.756], [1.982, 5.472, 23.402], [0.671, 1.385, 15.316], [7.228, 2.877, 22.326], [3.72, 5.527, 19.618], [4.32, 5.688, 13.815], [8.98, 5.471, 23.404], [0.24, 5.256, 19.544], [5.066, 7.033, 17.706], [5.485, 0.209, 23.418], [1.986, 1.467, 21.838], [0.42, 3.532, 18.426], [8.983, 9.248, 22.012], [1.986, 0.209, 23.415], [7.758, 3.02, 15.58], [0.874, 0.119, 17.143], [3.43, 8.868, 18.097], [2.896, 5.307, 15.32], [1.031, 3.727, 14.721], [7.515, 2.71, 13.078], [7.074, 3.804, 17.485], [3.344, 7.3, 10.667], [10.42, 4.716, 16.6], [0.074, 9.454, 14.112], [3.412, 9.03, 11.859], [2.34, 9.35, 16.137], [7.477, 4.582, 13.977], [4.001, 1.537, 16.229], [3.409, 7.841, 13.914], [8.595, 9.171, 18.517], [7.247, 7.691, 12.346], [4.749, 10.344, 18.486], [10.159, 7.006, 15.383], [7.511, 0.085, 19.75], [7.1, 9.446, 17.084], [4.416, 1.974, 13.849], [8.54, 5.656, 12.148], [6.599, 7.636, 16.053]]}, "structure_after_r2SCAN": {"cell_angstrom": [10.5, 10.5, 29.0], "elements": "Si O Si Si Si O O Si O O Si O O O O O Si O Si O O O O Si O Si Si O O O O Si O O O Si Si Si O O O Si Si Si Si O Si O O O O O O Si O O Si O O O O O O O O O Si O O Si O O Hf Hf O O O O Hf O Hf O O O O O O O Hf O O O O Hf Hf O O O Hf Hf O O Hf Hf O O O Hf O O O O O O O Hf Hf O Hf O O O O O O O O Hf O Hf O Hf Hf O O Hf O Hf O Hf O Hf Hf O Ho O Lu O O O Lu O Lu O O Lu Ho O O O O Lu O Lu", "tags": "00010100000110000111010101100011010000111011011010101100001101001110101121222121112211121121222212212221221122112221221111221112121121122122111111111111111111111111", "positions_angstrom": [[4.517, 4.554, 6.146], [3.075, 4.313, 6.839], [4.161, 9.939, 6.163], [9.94, 4.561, 11.788], [8.043, 7.101, 6.229], [8.447, 8.091, 14.291], [4.951, 3.144, 5.489], [3.866, 0.668, 8.644], [1.1, 3.578, 8.506], [8.564, 9.489, 8.594], [5.426, 1.963, 6.506], [10.077, 0.51, 10.36], [2.827, 3.604, 12.919], [9.339, 2.092, 8.234], [1.422, 2.11, 6.399], [8.844, 5.83, 5.632], [1.598, 0.598, 6.979], [10.24, 9.092, 16.258], [9.978, 8.329, 14.829], [8.695, 8.841, 11.166], [9.036, 8.365, 6.291], [7.332, 0.44, 10.337], [6.899, 2.22, 7.072], [9.855, 5.831, 16.247], [2.257, 0.732, 8.458], [4.294, 5.889, 10.542], [8.724, 10.077, 10.132], [7.51, 6.721, 7.726], [4.508, 1.939, 7.86], [8.569, 0.456, 6.337], [1.977, 10.162, 11.169], [10.628, 0.383, 13.951], [5.689, 4.797, 7.253], [5.114, 8.816, 15.727], [2.621, 10.382, 5.944], [6.006, 6.187, 8.025], [9.541, 4.578, 6.348], [8.461, 1.982, 6.853], [5.138, 5.744, 11.92], [5.589, 6.009, 9.548], [6.264, 6.339, 14.132], [9.264, 9.726, 7.127], [5.898, 0.206, 11.046], [3.729, 8.892, 14.772], [1.624, 3.633, 6.953], [1.733, 2.342, 10.801], [0.98, 0.886, 11.132], [5.227, 0.574, 5.691], [1.031, 4.905, 11.486], [0.638, 4.596, 6.088], [6.552, 0.848, 14.624], [5.017, 7.252, 7.304], [0.554, 1.262, 12.688], [7.908, 1.692, 14.216], [9.304, 4.631, 7.981], [4.519, 5.859, 5.155], [5.155, 7.275, 5.678], [0.322, 10.137, 7.172], [10.084, 3.964, 13.339], [4.513, 0.288, 10.084], [6.736, 7.377, 5.294], [3.72, 10.148, 13.761], [4.384, 8.617, 5.256], [4.37, 9.854, 7.802], [9.065, 0.565, 14.287], [9.625, 3.655, 10.44], [2.25, 3.798, 11.34], [8.979, 3.137, 5.831], [2.478, 9.854, 18.458], [10.008, 3.449, 8.866], [5.476, 1.315, 12.098], [3.407, 4.493, 10.431], [4.282, 2.549, 22.1], [2.26, 5.98, 19.586], [9.526, 1.138, 21.615], [4.284, 1.177, 23.575], [2.535, 3.667, 21.798], [6.635, 1.574, 17.697], [0.784, 2.553, 22.096], [4.542, 2.007, 19.656], [6.266, 0.818, 19.587], [2.743, 6.849, 17.856], [6.031, 1.139, 21.614], [4.28, 6.437, 23.546], [8.285, 5.456, 15.903], [5.807, 9.162, 11.659], [7.914, 7.52, 19.848], [2.538, 8.924, 21.786], [5.966, 6.313, 19.472], [5.512, 3.802, 14.121], [7.783, 3.998, 23.619], [10.368, 0.047, 18.317], [4.279, 3.995, 23.621], [0.786, 7.807, 22.067], [6.031, 5.145, 23.184], [9.531, 3.664, 21.804], [9.389, 2.689, 17.999], [4.289, 9.233, 23.605], [9.536, -0.117, 23.192], [3.952, 5.345, 17.094], [6.031, 3.665, 21.809], [0.785, 3.998, 23.613], [7.786, 7.804, 22.071], [3.978, 2.33, 17.805], [0.782, 6.437, 23.538], [6.028, 6.392, 21.592], [2.706, 4.117, 18.1], [9.358, 6.022, 19.579], [6.04, 8.922, 21.79], [2.535, 6.397, 21.588], [0.711, 7.355, 19.951], [0.651, 2.32, 19.948], [7.78, 1.179, 23.576], [0.787, 9.235, 23.605], [0.785, 1.178, 23.566], [9.397, 1.315, 19.543], [4.287, 7.805, 22.068], [7.78, 6.438, 23.547], [6.111, 0.075, 16.437], [4.426, 7.835, 19.853], [7.626, 5.081, 19.006], [9.649, 6.694, 17.649], [9.527, 6.394, 21.589], [7.79, 9.234, 23.61], [7.668, 2.332, 20.021], [5.24, 3.818, 17.21], [1.98, 1.845, 17.373], [2.534, 5.145, 23.177], [0.985, 1.12, 15.146], [7.78, 2.551, 22.102], [4.325, 5.285, 19.514], [4.482, 5.44, 13.732], [9.532, 5.145, 23.179], [0.555, 4.887, 19.394], [5.535, 6.707, 17.455], [6.038, -0.117, 23.194], [2.539, 1.141, 21.613], [0.788, 3.265, 18.178], [9.535, 8.922, 21.787], [2.538, -0.117, 23.191], [8.069, 2.834, 15.391], [1.331, -0.105, 16.914], [3.848, 8.638, 18.027], [3.164, 4.978, 15.321], [1.239, 3.447, 14.515], [7.796, 2.544, 12.893], [7.493, 3.517, 17.35], [3.411, 7.206, 10.615], [10.799, 4.501, 16.386], [0.359, 9.264, 13.806], [3.555, 8.96, 11.739], [2.669, 9.035, 16.019], [7.668, 4.423, 13.824], [4.363, 1.21, 16.166], [3.672, 7.559, 13.835], [9.041, 8.89, 18.217], [7.459, 7.593, 12.222], [5.305, 10.004, 18.318], [10.512, 6.786, 15.101], [8.012, -0.224, 19.525], [7.524, 9.166, 16.824], [4.661, 1.776, 13.852], [8.695, 5.615, 12.071], [6.935, 7.363, 15.818]]}, "notes_on_the_results": {"known_limit": "Where our DFT code holds a lanthanide's 4f shell in the core, it uses pslibrary's PAW files with an added f projector. That projector was set by agreement with VASP, so a repeat in VASP isn't wholly independent. "}, "run_times": ["melt and quench of 2 cells with the learned potential PET-MAD, 64 runs (164 atoms): 2,231 to 6,120 s each on 4 vCPUs (AMD EPYC, Intel Xeon).", "r²SCAN relaxation in our DFT code, 128 runs (164 atoms): 119 to 1,340 s each on 16 vCPUs (AMD EPYC, Intel Xeon).", "HSE06 single point in our DFT code, 4 runs (164 atoms): 562 to 1,025 s each on 16 vCPUs (AMD EPYC, Intel Xeon)."]}